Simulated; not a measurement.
{"material": "amorphous SiO₂/largely crystalline HfO₂ with an oxide layer of 75% Li and 25% Dy", "family": "dipole layers between amorphous silica and largely crystalline hafnia", "design": {"dopant": "Li", "codopant": "Dy", "share": 25}, "added_cations_1e14_per_cm2": {"Dy": 1.81, "Li": 5.44}, "method": "Learned potentials made this structure. NEP89 quenched the two films, and PET-MAD relaxed them, and then, with every mass set to 25 u, melted the middle of the stack at 5000 K, held it at 3200 K for 4.5 ps, cooled it to 1400 K in 9 ps and then to 100 K, and relaxed it. r²SCAN in our DFT code at 500 eV (PAW, Γ point, dipole correction) then relaxed it for up to 12 steps, towards 0.12 eV/Å. Atoms tagged 0 stayed where the potentials put them, and those tagged 2 moved as one body. The undoped stacks' and crystalline oxides' values were calculated beforehand in our DFT code, with the same PAW files. A threshold shift is the vacuum step of a blank, which is the same stack with a layer of HfO₂, less this stack's. The learned potential is poor for open 4f shells, so it melted Y in place of Dy, and only the DFT relaxation tells the two apart. There Dy is trivalent, with its 4f electrons held in the core, so their levels are left out of the gap.", "check_against_measurements": "This method missed its check: for six elements, differences between mean shifts were 0.32 V off, where 0.25 was allowed and predicting no change gives 0.44. That supports a large change's direction, and not its size. The other quantities are unchecked. Measured with Dy alone, in other stacks: about −0.25 V from a 1 nm cap, of which an unknown share reached the interface (Van Elshocht et al., Journal of Vacuum Science and Technology B 27, 209, 2009). No measured shift was compared for Li.", "limits": "There is no silicon channel, gate metal or fixed charge, and the layer was put at the interface by hand. The potentials have no explicit long-range electrostatics. PET-MAD's energies favour large dipoles more than r²SCAN's do, so it probably exaggerates differences between layers. The slab's free faces can set its gap. The melt's height is fixed by an assumed volume for each oxide, which the added thickness mostly repeats.", "note": "This is one small glass. Its step scatters from glass to glass by 0.6 to 1.2 V, depending on the layer, so only the mean of many is a prediction. A state's shares are as our DFT code divides it among the atoms, and another division would give other shares.", "caution": "Some of these results are doubtful; see the notes after them.", "zero_of_the_shifts": "The blank only adds HfO₂ to HfO₂, which should shift nothing, yet its vacuum step lies 0.26 ± 0.05 V from that of the stack with no layer, for an unknown cause. So the zero of these shifts is unsure by about that much, and those from the blank were mostly more negative than the measured ones.", "threshold_shift_of_all_cells_V": {"mean": -0.707, "standard_error": 0.075, "cells": 128, "mean_from_the_stack_with_no_layer": -0.443}, "r2SCAN": {"vacuum_step_hafnia_less_silica_eV": -1.132, "slab_gap_eV": 4.433, "highest_filled_state_shares": {"O": 0.94, "Si": 0.03, "Hf": 0.01, "Li": 0.01, "Dy": 0.01}, "lowest_empty_state_shares": {"O": 0.4, "Si": 0.0, "Hf": 0.6, "Li": 0.0, "Dy": 0.0}, "threshold_shift_V": -0.164, "largest_force_left_eV_per_angstrom": 0.114, "dopants": {"Dy": {"effective_coordination_number": 5.12, "oxygen_bond_angstrom": 2.256, "share_of_its_oxygens_on_Si": 0.73, "share_of_its_oxygens_on_Hf": 0.55}, "Li": {"effective_coordination_number": 2.99, "oxygen_bond_angstrom": 1.943, "share_of_its_oxygens_on_Si": 1.0, "share_of_its_oxygens_on_Hf": 0.15}}, "Si_O_Si_bridges": 38, "oxygens_on_one_Si": 20, "O_O_bonds": 0}, "structure_from_the_learned_potentials": {"cell_angstrom": [10.5, 10.5, 28.0], "elements": "O O Si O O O O Si O O O Si O O O Si O Si Si O O O O O O O Si O Si Si O O O Si O O Si O Si O Si O O O O Si O O Si O Si O O O O Si O O Si O O Si Si O O Si Si O Si Si O O O O Hf O O O O O O O O O Hf Hf O Hf Hf O O Hf O Hf O O O Hf O Hf Hf O O O O O O Hf Hf O O O Hf Hf O O Hf O Hf O O Hf O O O Hf O O O O Hf Hf O Hf O O O Hf O O O O Hf Hf O Li Li Li Li O Dy Dy Li O O Li O O", "tags": "10001001100001100100101100100110101011111001100111110011100001001111001122121112221222121112211211212121222122111212121122221221111222112111212111111111111111", "positions_angstrom": [[6.458, 8.934, 10.118], [10.329, 9.98, 5.617], [3.38, 1.358, 6.32], [6.757, 5.049, 8.514], [0.708, 9.41, 10.113], [6.169, 8.656, 5.817], [4.841, 9.188, 8.0], [3.056, 9.171, 13.366], [6.438, 3.403, 14.825], [3.032, 5.545, 5.392], [8.821, 7.913, 5.693], [7.364, 7.682, 6.361], [7.902, 3.769, 6.545], [8.6, 7.354, 10.292], [6.456, 0.784, 14.758], [0.332, 0.782, 6.436], [10.494, 8.426, 7.726], [4.351, 2.031, 9.279], [10.331, 9.633, 8.815], [9.469, 2.91, 8.542], [8.777, 6.634, 12.777], [4.723, 3.605, 9.142], [4.731, 6.24, 9.878], [5.476, 0.829, 9.451], [10.488, 4.592, 6.837], [1.016, 7.548, 5.427], [10.062, 3.702, 9.868], [3.54, 8.05, 6.055], [9.413, 3.357, 6.981], [7.373, 2.111, 14.358], [2.719, 10.478, 12.401], [0.295, 0.471, 8.039], [1.974, 2.568, 12.481], [10.304, 8.426, 6.095], [0.439, 6.567, 11.461], [1.853, 0.997, 6.0], [8.665, 8.064, 13.575], [0.96, 4.125, 16.89], [5.721, 7.873, 13.971], [9.076, 4.807, 10.632], [3.151, 1.551, 12.216], [9.912, 2.078, 6.113], [6.963, 6.157, 6.057], [6.121, 4.39, 11.183], [0.847, 4.556, 9.311], [3.625, 4.202, 6.158], [1.872, 6.428, 7.558], [1.971, 8.043, 13.114], [7.826, 8.443, 9.395], [3.909, 9.111, 10.297], [5.588, 4.904, 9.722], [3.469, 1.75, 10.63], [3.558, 1.579, 7.927], [3.666, 2.724, 5.469], [0.172, 4.203, 13.198], [5.145, 9.716, 9.504], [4.578, 8.639, 13.041], [4.324, 0.111, 5.853], [2.386, 6.914, 6.074], [5.187, 4.408, 6.526], [7.48, 7.823, 7.96], [10.486, 7.423, 15.993], [4.714, 9.126, 6.398], [2.556, 3.998, 7.382], [9.564, 9.298, 13.056], [0.377, 2.707, 12.64], [9.367, 6.317, 11.267], [4.272, 1.916, 13.338], [6.7, 4.818, 6.903], [1.29, 4.928, 7.794], [0.753, 6.377, 15.055], [8.744, 9.756, 9.202], [6.347, 5.845, 22.543], [1.097, 8.599, 20.783], [4.581, 0.93, 15.167], [1.088, 5.872, 20.592], [3.098, 5.168, 13.116], [3.153, 9.832, 14.894], [10.071, 6.71, 17.41], [4.601, 8.601, 20.771], [4.599, 0.626, 20.586], [6.347, 0.595, 22.539], [8.172, 4.311, 16.94], [2.844, 5.847, 22.537], [9.849, 9.719, 21.08], [8.095, 1.882, 22.176], [2.919, 4.743, 18.987], [8.096, 7.131, 22.173], [1.05, 0.792, 18.468], [4.562, 10.297, 16.975], [0.879, 8.793, 16.194], [4.597, 1.884, 22.17], [4.595, 3.35, 20.781], [4.672, 1.168, 18.464], [2.806, 1.75, 18.664], [9.846, 8.284, 22.608], [5.433, 8.275, 15.498], [8.169, 0.655, 18.514], [6.344, 8.286, 22.595], [6.174, 3.679, 16.891], [4.596, 7.136, 22.165], [9.645, 2.088, 18.457], [6.344, 3.036, 22.604], [9.883, 4.725, 19.02], [1.092, 3.347, 20.78], [9.844, 5.842, 22.543], [8.103, 8.596, 20.783], [1.354, 5.913, 13.228], [9.842, 4.466, 21.073], [9.843, 3.034, 22.601], [4.642, 7.95, 18.014], [7.344, 7.352, 17.822], [4.413, 5.995, 18.377], [2.843, 4.467, 21.073], [9.869, 10.064, 18.979], [2.85, 8.286, 22.594], [2.971, 8.728, 16.972], [9.85, 0.594, 22.552], [1.154, 5.478, 18.273], [9.128, 7.933, 15.168], [2.844, 3.035, 22.6], [2.85, 9.719, 21.069], [8.102, 0.62, 20.595], [4.598, 5.871, 20.588], [4.905, 5.134, 16.695], [1.095, 1.883, 22.172], [2.851, 0.595, 22.537], [6.515, 2.112, 18.264], [6.34, 10.065, 18.939], [7.136, 8.561, 13.551], [9.869, 3.038, 16.756], [6.347, 4.468, 21.075], [8.093, 3.343, 20.78], [1.094, 7.133, 22.172], [8.651, 2.013, 15.409], [6.325, 4.869, 18.841], [8.094, 5.87, 20.591], [8.221, 5.742, 18.418], [0.566, 1.235, 16.525], [2.367, 9.68, 18.565], [1.092, 0.624, 20.591], [4.589, 2.305, 16.573], [6.353, 9.719, 21.07], [6.371, 8.877, 17.185], [10.293, 2.615, 11.049], [2.356, 10.055, 10.454], [4.953, 7.658, 11.196], [0.548, 8.621, 11.796], [7.738, 3.546, 11.59], [5.763, 6.341, 13.602], [9.925, 10.492, 15.121], [5.078, 4.428, 13.15], [8.993, 0.687, 12.26], [10.378, 1.402, 13.429], [2.49, 6.841, 17.514], [3.473, 7.438, 9.248], [8.009, 10.101, 16.827], [7.739, 2.164, 12.821]]}, "structure_after_r2SCAN": {"cell_angstrom": [10.5, 10.5, 28.0], "elements": "O O Si O O O O Si O O O Si O O O Si O Si Si O O O O O O O Si O Si Si O O O Si O O Si O Si O Si O O O O Si O O Si O Si O O O O Si O O Si O O Si Si O O Si Si O Si Si O O O O Hf O O O O O O O O O Hf Hf O Hf Hf O O Hf O Hf O O O Hf O Hf Hf O O O O O O Hf Hf O O O Hf Hf O O Hf O Hf O O Hf O O O Hf O O O O Hf Hf O Hf O O O Hf O O O O Hf Hf O Li Li Li Li O Dy Dy Li O O Li O O", "tags": "10001001100001100100101100100110101011111001100111110011100001001111001122121112221222121112211211212121222122111212121122221221111222112111212111111111111111", "positions_angstrom": [[6.424, 8.947, 10.105], [10.329, 9.98, 5.617], [3.38, 1.358, 6.32], [6.757, 5.049, 8.514], [0.722, 9.424, 10.093], [6.169, 8.656, 5.817], [4.841, 9.188, 8.0], [3.016, 9.244, 13.219], [6.439, 3.49, 14.575], [3.032, 5.545, 5.392], [8.821, 7.913, 5.693], [7.364, 7.682, 6.361], [7.902, 3.769, 6.545], [8.545, 7.362, 10.27], [6.426, 0.862, 14.554], [0.332, 0.782, 6.436], [10.494, 8.426, 7.726], [4.328, 2.048, 9.266], [10.331, 9.633, 8.815], [9.469, 2.91, 8.542], [8.793, 6.67, 12.733], [4.723, 3.605, 9.142], [4.664, 6.261, 9.761], [5.431, 0.842, 9.5], [10.488, 4.592, 6.837], [1.016, 7.548, 5.427], [10.059, 3.726, 9.844], [3.54, 8.05, 6.055], [9.413, 3.357, 6.981], [7.35, 2.176, 14.135], [2.65, 10.563, 12.294], [0.295, 0.471, 8.039], [1.95, 2.663, 12.489], [10.304, 8.426, 6.095], [0.415, 6.581, 11.344], [1.853, 0.997, 6.0], [8.643, 8.156, 13.417], [0.958, 4.295, 16.61], [5.703, 7.994, 13.773], [9.049, 4.819, 10.583], [3.081, 1.631, 12.12], [9.912, 2.078, 6.113], [6.963, 6.157, 6.057], [6.089, 4.488, 11.139], [0.852, 4.57, 9.309], [3.625, 4.202, 6.158], [1.872, 6.428, 7.558], [1.944, 8.102, 12.991], [7.796, 8.469, 9.386], [3.844, 9.124, 10.251], [5.55, 4.941, 9.672], [3.328, 1.805, 10.529], [3.558, 1.579, 7.927], [3.666, 2.724, 5.469], [0.102, 4.257, 13.181], [5.107, 9.726, 9.504], [4.539, 8.742, 12.871], [4.324, 0.111, 5.853], [2.386, 6.914, 6.074], [5.187, 4.408, 6.526], [7.48, 7.823, 7.96], [10.441, 7.611, 15.834], [4.714, 9.126, 6.398], [2.556, 3.998, 7.382], [9.559, 9.359, 12.876], [0.347, 2.773, 12.602], [9.339, 6.33, 11.214], [4.284, 2.002, 13.141], [6.7, 4.818, 6.903], [1.29, 4.928, 7.794], [0.697, 6.54, 14.926], [8.742, 9.765, 9.2], [6.323, 6.048, 22.264], [1.073, 8.802, 20.503], [4.562, 1.038, 14.956], [1.064, 6.075, 20.312], [3.029, 5.266, 12.996], [3.128, 9.908, 14.738], [10.036, 6.906, 17.249], [4.577, 8.804, 20.492], [4.575, 0.829, 20.306], [6.323, 0.798, 22.259], [8.165, 4.492, 16.654], [2.82, 6.05, 22.258], [9.826, 9.922, 20.801], [8.071, 2.085, 21.896], [2.905, 4.911, 18.715], [8.072, 7.334, 21.894], [1.034, 0.976, 18.196], [4.55, 10.447, 16.755], [0.83, 8.976, 16.028], [4.573, 2.087, 21.89], [4.572, 3.553, 20.501], [4.639, 1.347, 18.205], [2.776, 1.946, 18.374], [9.823, 8.487, 22.328], [5.435, 8.422, 15.291], [8.153, 0.865, 18.246], [6.321, 8.49, 22.315], [6.18, 3.841, 16.634], [4.572, 7.339, 21.885], [9.627, 2.285, 18.164], [6.32, 3.24, 22.325], [9.871, 4.876, 18.746], [1.069, 3.55, 20.5], [9.82, 6.045, 22.264], [8.079, 8.799, 20.503], [1.295, 5.987, 13.127], [9.818, 4.669, 20.794], [9.819, 3.238, 22.321], [4.632, 8.106, 17.775], [7.337, 7.52, 17.577], [4.4, 6.146, 18.087], [2.819, 4.67, 20.794], [9.847, 10.263, 18.708], [2.826, 8.489, 22.315], [2.964, 8.888, 16.761], [9.826, 0.797, 22.272], [1.144, 5.632, 18.002], [9.068, 8.098, 15.027], [2.82, 3.239, 22.32], [2.826, 9.922, 20.79], [8.078, 0.824, 20.316], [4.574, 6.074, 20.308], [4.895, 5.277, 16.4], [1.071, 2.086, 21.892], [2.827, 0.798, 22.257], [6.497, 2.294, 18.019], [6.331, 10.247, 18.677], [7.117, 8.646, 13.313], [9.867, 3.214, 16.455], [6.323, 4.671, 20.795], [8.069, 3.546, 20.501], [1.07, 7.336, 21.892], [8.593, 2.126, 15.218], [6.301, 5.038, 18.56], [8.07, 6.074, 20.312], [8.219, 5.905, 18.147], [0.547, 1.41, 16.262], [2.381, 9.873, 18.35], [1.068, 0.827, 20.312], [4.598, 2.45, 16.314], [6.329, 9.922, 20.79], [6.374, 9.045, 16.958], [10.314, 2.647, 11.011], [2.335, 10.158, 10.358], [4.881, 7.64, 11.11], [0.528, 8.65, 11.727], [7.67, 3.575, 11.45], [5.707, 6.46, 13.417], [9.843, 10.579, 14.986], [5.006, 4.532, 13.052], [9.044, 0.718, 12.062], [10.346, 1.444, 13.331], [2.49, 6.994, 17.255], [3.36, 7.457, 9.218], [8.007, 10.267, 16.584], [7.745, 2.153, 12.608]]}, "notes_on_the_results": {"known_limit": "Where our DFT code holds a lanthanide's 4f shell in the core, it uses pslibrary's PAW files with an added f projector. That projector was set by agreement with VASP, so a repeat in VASP isn't wholly independent. "}, "run_times": ["melt and quench of 2 cells with the learned potential PET-MAD, 64 runs (158 atoms): 2,567 to 4,824 s each on 4 vCPUs (AMD EPYC, Intel Xeon).", "r²SCAN relaxation in our DFT code, 128 runs (158 atoms): 110 to 700 s each on 16 vCPUs (AMD EPYC, Intel Xeon).", "HSE06 single point in our DFT code, 4 runs (158 atoms): 462 to 659 s each on 16 vCPUs (AMD EPYC)."]}